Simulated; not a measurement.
{"formula": "Sr2Pd4AuSb3", "space_group": "P-4m2", "property": "Mössbauer parameters", "of": {"nucleus": "121Sb"}, "method": {"name": "r²SCAN", "program": "dft", "known_error": "In our tests its isomer shifts missed 16 measured ones by 0.5 mm/s on average, and its quadrupole couplings missed 83 measured ones of various elements, three of them Sb's, by 10% in the median."}, "notes": ["The parameters are for atoms at rest. Velocities are for the γ ray of 37.13 keV. The coupling is eQVzz, for the ground level's tabulated quadrupole moment Q of −543 mb (Stone, IAEA, INDC(NDS)-0833, 2021). A site's number counts its element's sites in the structure's order.", "The isomer shift is against InSb, from the density at the nucleus by a straight line that is fitted to the measured shifts of 16 sites. In our tests that line put InSb itself at +0.47 mm/s, and not at zero. How well it ranks similar crystals hasn't been tested.", "Spin–orbit coupling is left out, which can move the gradients at and beside Au and Sb. In our tests it moved some heavy elements' by next to nothing, and Bi's in Bi₂Se₃ by over half."], "caution": "Some of these results are doubtful; see the notes after them.", "structure": {"cell": {"a": 4.643, "c": 10.588}, "sites": [["Sr", "2g", 0, 0.5, 0.2534], ["Pd", "1a", 0, 0, 0], ["Pd", "1b", 0.5, 0.5, 0], ["Pd", "2g", 0, 0.5, 0.6278], ["Au", "1c", 0.5, 0.5, 0.5], ["Sb", "1d", 0, 0, 0.5], ["Sb", "2g", 0, 0.5, 0.8731]], "relaxed_in": "r²SCAN", "starting_structure": "a calculated one from the Alexandria database"}, "values": {"sites": {"Sb1": {"isomer_shift_mm_per_s": 0.62, "quadrupole_coupling_mm_per_s": 5.12, "Vzz_1e21_V_per_m2": -11.7, "asymmetry": 0, "Vzz_axis": "along c"}, "Sb2": {"isomer_shift_mm_per_s": 1.36, "quadrupole_coupling_mm_per_s": -0.44, "Vzz_1e21_V_per_m2": 1.0, "asymmetry": 0.56, "Vzz_axis": "along c (towards a neighbouring Pd)"}}, "mean_isomer_shift_mm_per_s": 1.11}, "ground_state": {"method": "r²SCAN", "program": "dft", "energy_above_hull_meV_per_atom": 13, "magnetic_order": "none"}, "notes_on_the_results": {"notes": ["At Sb2, a coarser mesh of k-points changes the quadrupole coupling by 0.03 mm/s.", "By Löwdin's projections, Sb1's valence shell holds 1.55 s and 3.59 p electrons, of which the p orbital along the axis of Vzz holds 1.24 electrons, and the two across it 1.17 each on average; Sb2's valence shell holds 1.51 s and 3.55 p electrons, of which the p orbital along the axis of Vzz holds 1.15 electrons, and the two across it 1.20 each on average. These counts move charge from anions to cations, so they compare only between sites with like neighbours, and to about 0.03 electron. In our tests an imbalance of under 0.2 electron followed the gradient poorly. In a few test crystals an s electron was worth about −19 mm/s of shift, and a p electron +1."]}, "run_times": {"this_property": ["r²SCAN single point with electric field gradients (10 atoms, 1,690 k-points): 31 s on 16 vCPUs (AMD EPYC).", "r²SCAN single point with electric field gradients (10 atoms, 784 k-points): 69 s on 4 vCPUs (AMD EPYC).", "r²SCAN single point (10 atoms, 384 k-points): 53 s on 4 vCPUs (AMD EPYC).", "Together these used 16 vCPU-minutes."]}}